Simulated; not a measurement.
{"formula": "BaNpHfO6", "space_group": "P-31c", "property": "magnetic ordering temperature, exchange couplings and magnons", "method": {"name": "r²SCAN+U (U = 1 eV on Np) fit to collinear orders' energies, with a classical Monte Carlo", "program": "The DFT code and UppASD 6.0.2", "known_error": "Our tests had too few crystals with such spins to give its error."}, "notes": ["These values belong to the calculated collinear order, which may well not be the real one, and another order would have others.", "The couplings are from the energies of collinear orders, with the relaxed crystal held. 10 runs were made, in cells of up to 36 atoms. The k-meshes have 15 to 32 points.", "The Curie–Weiss temperature is much rougher than an ordering temperature, and can have the wrong sign where couplings compete.", "With the same couplings, quantum spins S would have mean-field and Curie–Weiss temperatures (S + 1)/S times as large as these classical ones.", "With a U the couplings and magnons may still be too strong. Classical spins order too low, which can hide that in the temperature.", "The remaining notes are on the crystal's structure and ground state.", "The ground state's moments on neptunium are the spins alone, without the orbital moments that spin–orbit coupling brings. The real moments on neptunium, and their order, may be quite different, or they may vanish.", "With spin–orbit coupling a gap in r²SCAN+U is usually too narrow, so it needn't be nearer the real one than the gap without.", "r²SCAN+U can choose the wrong magnetic order, or give one to a crystal that really has none."], "caution": "Some of these results are doubtful; see the notes after them.", "values": {"curie_temperature_K": null}, "structure": {"cell": {"a": 5.628, "c": 11.196}, "sites": [["Ba", "2b", 0, 0, 0], ["Np", "2c", "1/3", "2/3", 0.25], ["Hf", "2d", "2/3", "1/3", 0.25], ["O", "12i", 0.0026, 0.3811, 0.1511]], "relaxed_in": "r²SCAN+U (U = 1 eV on Np)", "starting_structure": "a calculated one from the Alexandria database"}, "ground_state": {"method": "r²SCAN+U", "program": "dft", "energy_above_hull_meV_per_atom": 88, "magnetic_order": "ferromagnetic", "kind_of_order_is_decided_in_this_method": false}, "notes_on_the_results": {"notes": ["Because of the f moments of Np, none of the figures below is given as a value.", "They are fitted to E = −Σ J e·e over pairs of unit vectors, so a positive J favours parallel spins. There are 3 couplings, out to 8.6 Å, which take in those of longer bonds. The fit misses the energies by 0.00 meV per spin, where those energies span 0.23 meV per spin. The spins are Np 1.0 μB, by the orders' net moments. Spin–orbit coupling is left out, and the functional describes the f moments of Np badly, so what follows may be far from the truth. One of the orders lies 0.19 meV per spin below the calculated order.", "The chief couplings in meV, each with the first atom's number of such neighbours: Np–Np −0.05 (6 at 5.63 Å), +0.01 (6 at 6.47 Å), 0.00 (6 at 8.58 Å).", "All of one atom's couplings add up to: Np −0.25 meV.", "Cooled in UppASD, the model ends in a spiral with a period of about 8.9 Å, 0.20 meV per spin below this order. In that state the Np–Np pairs at 5.63 Å that are parallel in this order have a mean cosine of −0.47, and the Np–Np pairs at 6.47 Å that are parallel in this order have a mean cosine of +0.14.", "In a classical Monte Carlo (UppASD) the cooled state orders at 0.20 K, against 0.57 K in mean field. That state isn't the collinear order that was calculated. The Curie–Weiss temperature is −0.96 K for these classical spins.", "The remaining notes are on the crystal's structure and ground state.", "The magnetic order is undecided, since the lowest states are too close to rank with confidence.", "The gap depends on the order: in r²SCAN+U and on the same k-points, another state, with opposed spins and no net moment, has a gap that is 0.12 eV wider."]}, "run_times": {"this_property": ["r²SCAN+U single point, 3 runs (spin-polarised): from 63 s (18 atoms, 32 k-points) to 2.2 min (36 atoms, 16 k-points) on 4 vCPUs (Intel Xeon), summing to 4.6 min.", "r²SCAN+U single point, 7 runs (36 atoms, spin-polarised): from 22 s to 2.1 min (both of those: 16 k-points) on 16 vCPUs (Intel Xeon), summing to 6.3 min.", "UppASD, classical Heisenberg Monte Carlo temperature scan with the model's ground state (2 spins and 18 couplings per cell, supercells of some thousands of spins): 25 s on 16 vCPUs (Intel Xeon).", "Together these used 2.1 vCPU-hours."]}}